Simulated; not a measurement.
{"formula": "Rb7Au5H2", "space_group": "Immm", "property": "Mössbauer parameters", "of": {"nucleus": "197Au"}, "method": {"name": "r²SCAN", "program": "dft", "known_error": "Those of linear gold(I) were 11 to 38% too small, and those of square-planar gold(III) up to 1.9 mm/s off, most of all where the measured one is near zero."}, "notes": ["Spin–orbit coupling is left out, which can move the gradients at and beside Au. In our tests it moved some heavy elements' by next to nothing, and Bi's in Bi₂Se₃ by over half.", "The line was fitted to shifts from −1.47 to +2.45 mm/s, so one outside that range may be further off."], "structure": {"cell": {"a": 5.953, "b": 8.912, "c": 17.34}, "sites": [["Rb", "2a", 0, 0, 0], ["Rb", "4h", 0, 0.2099, 0.5], ["Rb", "8l", 0, 0.2772, 0.1836], ["Au", "2d", 0.5, 0, 0.5], ["Au", "4i", 0, 0, 0.3297], ["Au", "4j", 0.5, 0, 0.1351], ["H", "4g", 0, 0.3158, 0]], "relaxed_in": "r²SCAN", "starting_structure": "a calculated one, made by putting other elements into a structure from the Materials Project or the Crystallography Open Database and relaxing it with the learned potential PET-OMat"}, "values": {"sites": {"Au1": {"isomer_shift_mm_per_s": null, "quadrupole_splitting_mm_per_s": -8.45, "Vzz_1e21_V_per_m2": -79.4, "asymmetry": 0.16, "Vzz_axis": "along b (towards a neighbouring H)"}, "Au2": {"isomer_shift_mm_per_s": null, "quadrupole_splitting_mm_per_s": 0.41, "Vzz_1e21_V_per_m2": 3.82, "asymmetry": 0.3, "Vzz_axis": "along b"}, "Au3": {"isomer_shift_mm_per_s": null, "quadrupole_splitting_mm_per_s": -0.81, "Vzz_1e21_V_per_m2": -7.6, "asymmetry": 0.12, "Vzz_axis": "along a"}}}, "ground_state": {"method": "r²SCAN", "program": "dft", "energy_above_hull_meV_per_atom": 53, "magnetic_order": "none"}, "notes_on_the_results": {"notes": ["The parameters are for atoms at rest. Velocities are for the γ ray of 77.3 keV. The splitting has the sign of eQVzz, for the ground level's tabulated quadrupole moment Q of +547 mb (Stone, IAEA, INDC(NDS)-0833, 2021). A site's number counts its element's sites in the structure's order.", "At Au1 the isomer shift comes out as +5.08 mm/s.", "At Au2 the isomer shift comes out as +7.76 mm/s.", "At Au3 the isomer shift comes out as +7.09 mm/s.", "By Löwdin's projections in the DFT code, Au1's d orbitals hold 9.73 electrons, and dxy + dx²−y² − (dxz + dyz)/2 − dz² is +0.24, with z along the axis of Vzz; Au2's d orbitals hold 9.95 electrons, and dxy + dx²−y² − (dxz + dyz)/2 − dz² is 0.00, with z along the axis of Vzz; Au3's d orbitals hold 9.95 electrons, and dxy + dx²−y² − (dxz + dyz)/2 − dz² is 0.00, with z along the axis of Vzz. These counts move charge from anions to cations, so they compare only between sites with like neighbours, and to about 0.03 electron. A positive imbalance makes Vzz more positive, but uneven p orbitals, which aren't counted, often outweigh it.", "The isomer shift is against a source in Pt, from the density at the nucleus by a straight line that is fitted to the measured shifts of 12 sites. It misses those by nearly a fifth of their range, so the shift isn't given as a value."]}, "run_times": {"this_property": ["r²SCAN single point with electric field gradients (14 atoms, 432 k-points): 3.4 min on 4 vCPUs (Intel Xeon).", "r²SCAN single point with electric field gradients on a coarser k-mesh as a check (14 atoms, 192 k-points): 40 s on 4 vCPUs (Intel Xeon).", "r²SCAN single point (14 atoms, 192 k-points): 26 s on 16 vCPUs (Intel Xeon).", "Together these used 23 vCPU-minutes."]}}